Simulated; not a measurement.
{"formula": "GeS2", "space_group": "P4_2/nmc", "property": "point defect", "of": {"defect": "Sb on Ge's site"}, "method": {"name": "r²SCAN+rVV10 supercell at one k-point, searched from several starting structures in PBEsol, corrected for its size, and set against HSE06's band edges", "program": "VASP 6.6.1, with our DFT code for the band edges and the permittivity, and pydefect 0.10.1 for the correction"}, "notes": ["Charges from +1 to −1 were calculated, in a supercell of 48 atoms whose images lie 9.8 Å apart. There, at one mean-value k-point, away from Γ, VASP relaxed ten defect structures with PBEsol, and then, with r²SCAN+rVV10, the best at each charge that the defect held. A relaxation stops, often at its first step in the second functional, once it is predicted to gain under 4 meV more in the first or 8 meV in the second, and that gain is counted. One that runs out of steps may have up to 50 meV left. The size correction (after Kumagai and Oba) uses a static permittivity of 5.2 to 10.1 by axis.", "The remaining notes are on the crystal's structure and ground state.", "A real form can lie above another if it is made at high pressure or temperature. DFT can also misrank two forms, as r²SCAN puts rutile above anatase, and hcp Co above bcc.", "The gap in r²SCAN+rVV10 is typically 20 to 30% too narrow, by our tests."], "caution": "Some of these results are doubtful; see the notes after them.", "structure": {"origin_choice": 2, "cell": {"a": 3.476, "c": 11.006}, "sites": [["Ge", "2a", 0.75, 0.25, 0.75], ["S", "4d", 0.25, 0.25, 0.1221]], "relaxed_in": "r²SCAN+rVV10", "starting_structure": "a calculated one from the Materials Project"}, "values": {"host_band_gap_eV": 2.26, "stable_charges": [1, 0, -1], "transition_levels": [{"charges": "+1/0", "above_valence_band_eV": 1.12, "below_conduction_band_eV": 1.14}, {"charges": "0/-1", "above_valence_band_eV": 1.36, "below_conduction_band_eV": 0.91}], "formation_energy_with_fermi_level_at_valence_band_top_eV": {"+1": 0.24, "0": 1.36, "-1": 2.72}, "formation_energy_with_fermi_level_in_mid_gap_eV": 1.36, "growth_for_these_energies": {"favours_the_defect": "most", "chemical_potentials_from_elements_at_0_K_eV": {"Sb": -0.8, "Ge": -1.12}, "in_equilibrium_with": ["elemental S", "solid Sb₂S₃ from the Materials Project"]}, "unpaired_electrons": {"+1": 0, "0": 1, "-1": 0}, "capture_of_a_carrier": {"charge_before": 1, "captures": "electron", "zero_phonon_line_eV": 1.14, "relaxation_energy_eV": 0.59, "mean_phonon_energy_meV": 39, "huang_rhys_factor": null, "classical_barrier_to_nonradiative_capture_eV": 0.13, "emission_peak_if_radiative_eV": 0.55, "emission_width_at_300_K_eV": 0.45}}, "ground_state": {"method": "r²SCAN+rVV10", "program": "our DFT code", "energy_above_hull_meV_per_atom": 26, "magnetic_order": "none"}, "notes_on_the_results": {"notes": ["Aligned by the mean electrostatic potential, HSE06's valence-band top lies 0.46 eV below r²SCAN+rVV10's, and its conduction-band bottom 0.25 eV above r²SCAN+rVV10's, whose gap is 1.56 eV with the supercell's settings. Unless it is said below, a deep level stays put while those edges move, so its depth changes by that edge's shift.", "At a charge of +1, it has 4 S at 2.37 Å, where Ge had 4 S at 2.24 Å. At a charge of 0, with one unpaired electron and 74% of the atoms' spin on two S and one Sb, it has 4 S at 2.44 to 2.54 Å, where Ge had 4 S at 2.24 Å. At a charge of −1, it has 4 S at 2.50 to 2.66 Å, where Ge had 4 S at 2.24 Å, and lies 0.4 Å off the site.", "At a charge of +1 the defect can capture an electron from the conduction-band bottom, which frees 1.14 eV. The atoms then move, by 7.6 amu^½ Å in mass-weighted distance, and give 0.59 eV to phonons, so the emission peaks at 0.55 eV. Of that relaxation, 0.11 eV is the correction for the cell's size, mostly for the ions' polarisation beyond it. The motion and its forces are only those within the cell. By the forces that set off that motion, the phonons' mean energy is 39 meV, and so the Huang–Rhys factor is 15. That makes the band 0.36 eV wide at half its height in the cold, and 0.45 eV at 300 K. The two states' parabolas cross 0.13 eV up, which is the classical barrier to capture without light. Any error in HSE06's gap passes into these energies. Stiff modes rule the phonons' mean energy, and far softer ones the atoms' motion, so that Huang–Rhys factor can't be trusted. In our tests in GaN, this method's emission peaks were 0.15 to 0.9 eV too low.", "The charge 0 is stable by only 0.12 eV, which is within this method's error, so it may not be stable at all. Only the nearest neighbours are listed, so longer bonds may be left out.", "The remaining notes are on the crystal's structure and ground state.", "The crystal lies 26 meV per atom above another structure of this formula, a measured one (COD 1528803) in space group I-42d, whose strongest bonds, judged by their lengths, form a three-dimensional network."], "on_the_method": {"known_error": "Twenty donors' levels were 0.15 eV from measured ones on average, but the seven deeper than 0.1 eV were 0.4 off and the worst 1.4; formation energies were 0.5 eV off for Schottky and Frenkel pairs, nearly all in halides, and a like calculation of neutral oxygen vacancies was 0.8 eV off."}}, "run_times": {"this_property": ["Our DFT code, r²SCAN single point, 2 runs (6 atoms): 6 s (64 k-points) and 7 s (288 k-points) on 4 vCPUs (AMD EPYC).", "Our DFT code, r²SCAN single point with band energies, 2 runs (6 atoms, 64 k-points): 7 s (bands at 21 k-points) and 8 s (bands at 67 k-points) on 4 vCPUs (AMD EPYC).", "Our DFT code, HSE06 single point with band energies (6 atoms, 98 k-points, bands at 4 k-points): 30 s on 16 vCPUs (AMD EPYC).", "Our DFT code, r²SCAN single point with band energies (6 atoms, 144 k-points, bands at 4 k-points): 6 s on 4 vCPUs (AMD EPYC).", "Our DFT code, r²SCAN DFPT Γ-point phonons, permittivity and Born charges with their ground state (6 atoms, 128 k-points, 432-point k-mesh for the density and further k-points of its own for the field's response): 29 s on 16 vCPUs (AMD EPYC).", "pydefect, finite-size charge corrections, 10 runs: 2 to 3 s each on 4 vCPUs (AMD EPYC), summing to 21 s.", "Its runs, timed or not, include those on the perfect crystal, and any on an element, but not those behind its hull of competing phases."]}}